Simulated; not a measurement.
{"formula": "C34H28N6O2", "space_group": "P-1", "property": "refractive index and optical absorption", "method": {"name": "r²SCAN+rVV10 by independent particles, moved to HSE06's gap, without excitons, local fields, phonons or spin–orbit coupling", "program": "dft", "known_error": "In our tests on three crystals of molecules or rare-gas atoms the refractive index was 6 to 9% too high, partly because their relaxed cells are denser than the measured ones."}, "notes": ["Local fields, which are strong in a molecule or a molecular ion, would lower the index most along its bonds, and can halve the birefringence, though they hardly changed a carbonate's.", "The onsets rest on HSE06's gap, which is too narrow in such crystals, and leave out excitons, which lower a real edge and so take back much of that error, or reverse it. In our two tests, that gap lay 0.3 and 0.4 eV above the measured edge of absorption.", "Coordinates of k are in the reciprocal axes of the conventional cell.", "The remaining notes are on the crystal's structure and ground state.", "In a crystal of molecules, the gap in r²SCAN+rVV10 was typically 35 to 45% narrower than by G₀W₀ in our tests."], "values": {"refractive_index_at_long_wavelengths": 1.84, "electronic_permittivity": 3.4, "refractive_index_at_589_nm": 1.91, "refractive_index_at_589_nm_by_polarisation": {"at 14° from c": 1.58, "at 24° from a": 2.03, "nearly perpendicular to the ac plane": 2.09}, "birefringence_at_long_wavelengths": 0.44, "birefringence_at_589_nm": 0.513, "abbe_number": 16, "onset_of_direct_absorption_at_1_per_μm_eV": 4.02, "onset_above_band_gap_eV": 0.1, "onset_of_direct_absorption_at_10_per_μm_eV": 4.09, "direct_absorption_at_589_nm_per_μm": 0, "efficiency_of_an_ideal_solar_cell_0.5_μm_thick_by_direct_absorption_percent": 0.0}, "structure": {"cell": {"a": 6.297, "b": 10.371, "c": 10.682, "alpha": 72.45, "beta": 79.3, "gamma": 77.74}, "sites": [["C", "2i", -0.0003, 0.4237, 0.3762], ["C", "2i", 0.0082, 0.7845, 0.2055], ["C", "2i", 0.0778, 0.5517, 0.2923], ["C", "2i", 0.0818, 0.4334, 0.0049], ["C", "2i", 0.087, 0.1925, 0.4697], ["C", "2i", 0.1296, 0.8189, 0.4777], ["C", "2i", 0.1464, 0.0859, 0.7958], ["C", "2i", 0.198, 0.8618, 0.7927], ["C", "2i", 0.2211, 0.5774, 0.5726], ["C", "2i", 0.2168, 0.7872, 0.1348], ["C", "2i", 0.287, 0.7012, 0.5002], ["C", "2i", 0.2921, 0.4607, 0.9158], ["C", "2i", 0.2932, 0.5438, 0.2292], ["C", "2i", 0.3614, 0.6632, 0.1452], ["C", "2i", 0.3714, 0.0819, 0.7874], ["C", "2i", 0.4242, 0.8485, 0.7829], ["C", "2i", 0.4875, 0.0396, 0.2167], ["H", "2i", 0.0141, 0.3589, 0.9767], ["H", "2i", 0.1173, 0.3874, 0.107], ["H", "2i", 0.1233, 0.7765, 0.7927], ["H", "2i", 0.1716, 0.9171, 0.4188], ["H", "2i", 0.2156, 0.1031, 0.4874], ["H", "2i", 0.2623, 0.5052, 0.8127], ["H", "2i", 0.2653, 0.8828, 0.0729], ["H", "2i", 0.336, 0.4821, 0.5916], ["H", "2i", 0.3123, 0.0467, 0.2184], ["H", "2i", 0.3664, 0.5325, 0.9443], ["H", "2i", 0.3987, 0.4454, 0.247], ["H", "2i", 0.4305, 0.173, 0.7855], ["H", "2i", 0.4584, 0.7061, 0.4624], ["H", "2i", 0.4703, 0.2462, 0.2257], ["O", "2i", 0.4397, 0.3329, 0.9274], ["N", "2i", 0.0598, 0.9766, 0.8012], ["N", "2i", 0.0647, 0.3312, 0.7204], ["N", "2i", 0.1511, 0.3097, 0.3968]], "relaxed_in": "r²SCAN+rVV10", "starting_structure": "a measured one from the Crystallography Open Database"}, "ground_state": {"method": "r²SCAN+rVV10", "program": "dft", "energy_above_hull_meV_per_atom": 211, "magnetic_order": "none"}, "notes_on_the_results": {"notes": ["Every transition is moved up by 0.69 eV, which makes the least direct gap 3.92 eV, as in HSE06. That is also its band gap.", "The transition across r²SCAN+rVV10's least direct gap, at the zone-boundary point k = (0.5, 0.5, 0), is forbidden or nearly so: its Kane energy 2|p|²/m is under 0.01 eV. The first transition at that point whose mean Kane energy is 1 eV or more lies 0.15 eV higher.", "Some polarisation reaches 1 per μm at 4.01 eV, and at 4.22 eV all of them do, a spread of 0.21 eV. The first polarisation lies at 48° from a and the last at 31° from c, 86° apart.", "Up to 11 eV, the mean ε₂, smoothed by 0.1 eV, has peaks of 4.3 at 4.7 eV, 2.9 at 6.0 eV, 3.9 at 6.6 eV and 1.4 at 8.0 eV."]}, "run_times": {"this_property": ["HSE06 single point with band energies (70 atoms, 12 k-points, bands at 6 k-points): 34 s on 32 vCPUs (Intel Xeon).", "r²SCAN+rVV10 single point with independent-particle optics (70 atoms, 36 k-points, 18-point k-mesh for the optics, 264 bands, k·p interpolation between the k-points): 56 s on 16 vCPUs (Intel Xeon).", "r²SCAN+rVV10 single point with independent-particle optics (70 atoms, 36 k-points, 1 k-point for the optics, 96 empty bands): 45 s on 16 vCPUs (Intel Xeon).", "Together these used 45 vCPU-minutes."]}}